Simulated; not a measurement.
{"formula": "La6Ru2Zn", "space_group": "C2/m", "property": "Bader charges", "method": {"name": "r²SCAN, with Bader's analysis of the density", "program": "our DFT code", "known_error": "In our tests on over 100 crystals, our DFT code's and VASP's mean charges of an element differed by 0.01 e in the median, and by about 0.3 e at most, in perchlorates, where our DFT code's match a calculation with all the electrons."}, "notes": ["Sites are numbered by element in the order of the structure's list, and are given only where an element's atoms differ by 0.05 e or more.", "A Bader charge is not an oxidation state: in a salt it's usually smaller, and in an alloy it also counts how the atoms share the space.", "Our own script averages the atoms' charges, and gives any maximum of the density on a bond between two like atoms of a non-metal or metalloid to those atoms.", "Electrons between the atoms, as in an electride, count as an atom's unless the density has a maximum there."], "structure": {"cell": {"a": 6.526, "b": 10.672, "c": 7.644, "beta": 96.59}, "sites": [["La", "4i", 0.2287, 0, 0.8847], ["La", "8j", 0.19, 0.3169, 0.7107], ["Ru", "4g", 0, 0.2455, 0], ["Zn", "2c", 0, 0, 0.5]], "relaxed_in": "r²SCAN", "starting_structure": "a calculated one from the Alexandria database"}, "values": {"mean_charges_e": {"La": 0.78, "Ru": -1.63, "Zn": -1.41}, "charges_of_unlike_sites_e": {"La1": 1.03, "La2": 0.65}, "mean_basin_volumes_Å3": {"La": 29.4, "Ru": 26.4, "Zn": 35.4}}, "ground_state": {"method": "r²SCAN", "program": "our DFT code", "energy_above_hull_meV_per_atom": 87, "magnetic_order": "none"}, "run_times": {"this_property": ["Our DFT code, r²SCAN single point with Bader charges (9 atoms, 360 k-points): 20 s on 16 vCPUs (Intel Xeon)."]}}